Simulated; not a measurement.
{"compound": "Ru(C5H4I)(C5H5)", "formula": "C10H9IRu", "g_per_mol": 357.2, "ligands_with_charges_guessed_from_their_bond_lengths": {"C5H4I": "Ic1cc[cH-]c1, bound by 5 C in the start", "C5H5": "c1cc[cH-]c1, bound by 5 C in the start"}, "crystal": "This packing is hypothetical. The start is the measured structure of Fe(C5H4I)(C5H5) (at 100 K, Romanov et al., 2009, doi:10.1107/S0108270109034763; COD 2017400), with its Fe replaced by Ru. A real crystal of the compound, if there is one, may pack or join in another way, which would probably make it less volatile. As it's used here, it's in Pc and is made of molecules, with 4 C10H9IRu in a primitive cell.", "method": "Plane-wave PAW DFT in VASP 6.6.1, at 520 eV, without spin–orbit coupling. rev-vdW-DF2 relaxed the crystal, with its cell and in its starting symmetry unless a mode at Γ proved clearly unstable, and the free molecule. r²SCAN-D4, r²SCAN+rVV10 and, in all but the dearest crystals, PBE0-D4 are single points on those structures. The compound is taken to stay this crystal and to evaporate whole: melting, other crystal forms, the loss of a ligand and decomposition weren't calculated, so a value doesn't show that it can be sublimed. Each molecule is in a cube that keeps it over 9 Å from its images, with a dipole correction. The crystal's k-mesh is 3×2×1 for its energies, in a primitive cell of 6.0×9.9×15.8 Å. PBE0's exact exchange is cut off at 7 Å in both phases. No larger or smaller molecule was tried in the vapour. Its vibrations weren't calculated, so it has no vapour pressure, and the crystal's stability is untested.", "known_errors": ["In a check against measurements, rev-vdW-DF2 met our marks for enthalpies and temperatures, but missed our mark for changes between like compounds. They're mostly halides, carbonyls, cyclopentadienyls and β-diketonates, with no amide or alkoxide. Some vibrations, single points and gases' shapes were redone after its first scores.", "On 69 measured crystals the enthalpy's mean error was 13% in rev-vdW-DF2, 13% in r²SCAN-D4, 19% in r²SCAN+rVV10 and 11% in PBE0-D4, with biases of +8%, +3%, +17% and +3%. Part of that is the measurements', as two of one compound differ by 13% on average, in the 39 that have several. In rev-vdW-DF2 the change between 92 like pairs was off by 14 kJ/mol (81% of its mean size), with the right sign in 40 of the 53 changes of 10 kJ/mol or more.", "On 29, the kelvins at which a measured pressure is reached were off by 8%, 12%, 8% and 12%, in that order of methods, and the pressures by a mean 1.0, 1.6, 1.0 and 1.7 powers of ten. For the 16 metal-organics, hypothetical packings included, log10 of the calculated pressure over the measured one averaged +1.2, +1.9, +0.1 and +2.4, and 9 M(acac)3's entropies of sublimation were 12 to 20% too high, which r²SCAN+rVV10's high enthalpies offset.", "Hypothetical packings were off by 24% in 25 enthalpies and 15% in 6 temperatures, in rev-vdW-DF2. The worst temperature, ZrBr4's, was off by -44%.", "A second DFT program, our DFT code, repeated 44 early crystals' static energies on the same structures. It differed by a mean 1.5% in r²SCAN+rVV10, but was always lower in rev-vdW-DF2: by 4 to 7% for compounds with carbon, and by up to 18% for halides.", "In small crystals, 680 eV (six tested) or finer grids (five) moved the static energies by 0.6% at most. Another 3 Å on the least vacuum and the mesh's least repeat (eleven) moved them by up to 0.3%, or 2% in SbI3. A larger cell for the vibrations moved six crystals' entropies by up to 1.6%, and their lowest optical modes by up to 7%, but in 39 whose first cell had forces of over 0.04 eV/Å it moved the entropy by up to 6%, and in 17 of those a low mode by 10 to 58%. ", "For a random 30 early molecules of over 35 atoms, a longer search of the gas's shapes, from another seed, gained at most 0.6 kJ/mol (0.3% of the static energy). "], "spin": {"net_unpaired_electrons": "0", "about": "No other spin of the crystal's own molecule was calculated."}, "sublimation": [{"change": "Ru(C5H4I)(C5H5), crystal → Ru(C5H4I)(C5H5), gas", "static_energy_kJ_per_mol": {"rev-vdW-DF2": 99.3, "r²SCAN-D4": 87.2, "r²SCAN+rVV10": 102.0, "PBE0-D4": 93.3, "range": "14.8 kJ/mol, 16% of their mean size"}, "enthalpy_at_298_K_kJ_per_mol_guessed_as_2RT_less": {"rev-vdW-DF2": 94.3, "r²SCAN-D4": 82.2, "r²SCAN+rVV10": 97.1, "PBE0-D4": 88.4, "range": "14.9 kJ/mol, 16% of their mean size"}}], "parts_of_the_first_static_energy_kJ_per_mol": {"parting_the_rigid_molecules_in_rev-vdW-DF2": 100.4, "their_relaxing_in_the_gas_in_rev-vdW-DF2": -1.1, "the_D4_term_of_r²SCAN-D4": 54.6, "the_D4_term_of_PBE0-D4": 99.2}, "in_rev-vdW-DF2": {"mean_bonds_Å": {"relaxed_crystal": {"Ru–C": 2.184}, "gas": {"Ru–C": 2.181}}, "crystal": {"density_g_per_cm3": 2.517, "short_contacts_between_molecules_Å": {"C···H": 2.42, "I···I": 3.76, "C···C": 3.24, "Ru···C": 4.2}, "space_group": "Pc", "hall_symbol": "P -2yc", "cell_Å_and_degrees": [6.006, 9.943, 15.811, 90.0, 93.45, 90.0], "fractional_sites": "I 0.7739 0.6369 0.6124; I 0.3048 0.8851 0.6250; Ru 0.1641 0.4583 0.4686; Ru 0.7107 0.0407 0.7950; C 0.0755 0.5014 0.3343; C 0.0955 0.6254 0.3806; C 0.2877 0.4348 0.3414; C 0.3201 0.6354 0.4167; C 0.4393 0.5173 0.3925; C 0.0850 0.2670 0.5292; C 0.2725 0.3276 0.5750; C 0.8985 0.3569 0.5313; C 0.2040 0.4553 0.6067; C 0.9738 0.4734 0.5791; C 0.9883 0.0126 0.8893; C 0.9629 0.8936 0.8382; C 0.7861 0.0317 0.9321; C 0.7459 0.8390 0.8496; C 0.6361 0.9239 0.9076; C 0.5921 0.2390 0.7514; C 0.7780 0.2000 0.7040; C 0.4179 0.1414 0.7370; C 0.7211 0.0779 0.6593; C 0.4991 0.0422 0.6803; H 0.9266 0.4647 0.2989; H 0.9627 0.6988 0.3870; H 0.3261 0.3388 0.3125; H 0.3901 0.7181 0.4548; H 0.6146 0.4959 0.4092; H 0.0832 0.1691 0.4984; H 0.4379 0.2839 0.5850; H 0.7303 0.3393 0.5041; H 0.3060 0.5252 0.6453; H 0.1364 0.0759 0.8954; H 0.0863 0.8525 0.7976; H 0.7534 0.1128 0.9761; H 0.6772 0.7487 0.8189; H 0.4695 0.9087 0.9297; H 0.5824 0.3284 0.7906; H 0.9344 0.2548 0.7015; H 0.2526 0.1433 0.7617; H 0.8250 0.0233 0.6169"}, "gas": {"Ru(C5H4I)(C5H5)": {"search": "The learned potential OrbMol-v2 relaxed 16 shaken starts, with any groups turned, and no other isomer tried. DFT relaxed the shape that it has in the crystal's start, and the potential's lowest. The first ended lower, by 1.8 kJ/mol. One ring was then turned halfway to its next atom and it was relaxed again, which gained under 0.3 kJ/mol, if anything.", "ligand_atoms_at_bonding_distance": "Ru has 10 C", "dipole_D": 1.89, "structure_Å": "I 1.069 -1.417 -1.724; Ru -0.587 0.769 0.945; C 0.869 2.338 1.387; C 0.473 2.434 0.012; C -0.297 2.539 2.200; C -0.936 2.696 -0.027; C -1.413 2.760 1.325; C -0.943 -1.044 2.118; C -2.060 -0.823 1.243; C 0.234 -1.210 1.314; C -1.585 -0.850 -0.111; C -0.167 -1.084 -0.061; H 1.877 2.150 1.750; H 1.125 2.314 -0.850; H -0.328 2.533 3.286; H -1.537 2.827 -0.924; H -2.438 2.952 1.633; H -0.983 -1.087 3.204; H -3.091 -0.669 1.552; H 1.241 -1.418 1.665; H -2.179 -0.740 -1.015"}}}, "run_times": ["r²SCAN single point on a molecule, to choose its spin, in VASP (21 atoms): 78 s on 16 vCPUs (AMD EPYC).", "rev-vdW-DF2 relaxation of a crystal and its cell in VASP (84 atoms): 1,244 s on 16 vCPUs (AMD EPYC).", "single points on a crystal, up to r²SCAN+rVV10, in VASP (84 atoms): 284 s on 16 vCPUs (AMD EPYC).", "single points on a crystal, up to PBE0, in VASP (84 atoms): 1,636 s on 16 vCPUs (AMD EPYC).", "rev-vdW-DF2 single point on a molecule in its crystal's shape, in VASP, 2 runs (21 atoms): 75 to 85 s each on 16 vCPUs (AMD EPYC).", "a search of a molecule's shapes, with the learned potential OrbMol-v2 (21 atoms): 39 s on 8 vCPUs (AMD EPYC).", "rev-vdW-DF2 relaxation of a molecule in VASP, 3 runs (21 atoms): 218 to 589 s each on 16 vCPUs (AMD EPYC, Intel Xeon).", "single points on a molecule, up to r²SCAN+rVV10, in VASP (21 atoms): 227 s on 16 vCPUs (AMD EPYC).", "single points on a molecule, up to PBE0, in VASP (21 atoms): 181 s on 16 vCPUs (AMD EPYC)."]}